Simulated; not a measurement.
{"formula": "Ca3ScRhO6", "space_group": "R-3c", "property": "band gap under pressure", "method": {"name": "r²SCAN, from cells of slightly less and more volume with the shape and atoms relaxed, at 0 K", "program": "dft", "known_error": "In our tests of r²SCAN on nine mostly stiff crystals without moments, the gap's dE/d ln V was on average 1.0 eV from the measured one and its dE/dP 7 meV per GPa, though a soft crystal's error per GPa can be many times that."}, "notes": ["The remaining notes are on the crystal's structure and ground state.", "In our tests on compounds of Rh, Ir, Pd, Pt or Au with oxygen or a halogen, the gap in r²SCAN was typically 30 to 50% narrower than HSE06's, which may itself be too wide."], "structure": {"cell": {"a": 9.237, "c": 10.813}, "sites": [["Ca", "18e", 0.3682, 0, 0.25], ["Sc", "6a", 0, 0, 0.25], ["Rh", "6b", 0, 0, 0], ["O", "36f", 0.0227, 0.1821, 0.382]], "relaxed_in": "r²SCAN", "starting_structure": "a guess, made by putting other elements into another crystal's structure, and relaxing or resizing it with learned potentials"}, "values": {"gap_slope_with_pressure_meV_per_GPa": 13.4, "gap_slope_with_log_volume_eV": -1.77, "least_direct_gap_slope_with_log_volume_eV": -2.01, "hydrostatic_bulk_modulus_GPa": 132}, "ground_state": {"method": "r²SCAN", "program": "dft", "energy_above_hull_meV_per_atom": 0, "band_gap_eV": 2.8, "magnetic_order": "none"}, "notes_on_the_results": {"notes": ["With 2% less and more volume (steps of 0.02 in ln V), and the shape and atoms relaxed, the pressure changes by +2.77 and −2.53 GPa, which is a bulk modulus of 132 GPa. Each 1% of volume changes a by 0.38% and c by 0.25%.", "The r²SCAN gap changes by +35 meV when squeezed and by −36 meV when stretched, so dE/d ln V is −1.77 eV and dE/dP is 13.4 meV per GPa.", "The least direct gap changes by +40 meV when squeezed and by −40 meV when stretched, so its dE/d ln V is −2.01 eV and its dE/dP is 15.2 meV per GPa."]}, "run_times": {"this_property": ["r²SCAN relaxation in a fixed cell, 5 runs (22 atoms, 175 k-points): from 12 s (1 step) to 23 s (4 steps) on 16 vCPUs (AMD EPYC), summing to 77 s.", "r²SCAN single point with band energies, 3 runs (22 atoms, 54 k-points): from 19 s to 20 s (both of those: bands at 29 k-points) on 4 vCPUs (AMD EPYC), summing to 58 s.", "Together these used 24 vCPU-minutes."]}}